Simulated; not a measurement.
{"formula": "Co2GeO4", "space_group": "R-3m", "property": "surface energy and band edges", "of": {"face": "(0 1 -1 2)", "terminations": ["Ge, with Co2O4 at 1.05 Å beneath it as cut", "Co2O4, with Ge at 1.04 Å beneath it as cut"]}, "method": {"name": "r²SCAN+U (U = 2.3 eV on Co) on a slab", "program": "dft", "known_error": "Magnets with a gap are untested, and on ten faces of other crystals ionisation energies were on average 0.8 eV too low in r²SCAN and 0.4 eV off in HSE06, and up to 1.7 and 1.1 too low. No slab in those tests had a U."}, "notes": ["Those differ slightly, which adds to the error of any difference between the runs, and can by itself fail a check.", "The slab was started in the crystal's magnetic order, and no other was tried at the face.", "The band edges are the crystal's own, and leave out the face's states in the gap, which either side may hold.", "The moments are sizes, for each element's outermost atoms, however deep those lie. Each is within a sphere whose radius is about 0.4 of its atom's shortest bond, so a change in that bond at the face changes the value by that alone.", "The cut breaks 11.5 Co–O (2.09 to 2.12 Å) and 5.8 Ge–O (1.78 Å) bonds per nm², for the two new faces together.", "The slab's two sides differ, so its energy and stress are their means, and any pair of numbers is in the order of the terminations.", "The slab is bare and stoichiometric. A learned potential (PET-OMat) chose its cut and starting positions, from which r²SCAN+U relaxed it, with its middle held. A reconstruction may have been missed.", "The remaining notes are on the crystal's structure and ground state.", "In our tests on oxides, the gap in r²SCAN with a U missed measured ones by 0.5 eV on average, and was about as often too wide as too narrow.", "r²SCAN+U can choose the wrong magnetic order, or give one to a crystal that really has none.", "With a U, an order of the d orbitals can distort a crystal far more than it really does."], "caution": "Some of these results are doubtful; see the notes after them.", "structure": {"cell": {"a": 5.897, "c": 14.423}, "sites": [["Co", "3a", 0, 0, 0], ["Co", "9d", 0.5, 0, 0.5], ["Ge", "6c", 0, 0, 0.3756], ["O", "6c", 0, 0, 0.2525], ["O", "18h", 0.1645, 0.8355, 0.5833]], "relaxed_in": "r²SCAN+U (U = 2.3 eV on Co)", "starting_structure": "a calculated one from the Materials Project", "slab": {"atoms": 140, "thickness_A": 20.9, "surface_cell": {"a": 5.89, "b": 11.77, "gamma": 90.0}}}, "values": {"mean_surface_energy_J_per_m2": 1.5, "ionisation_energy_eV": [5.32, 5.98], "electron_affinity_eV": [3.0, 3.66], "empty_surface_states_below_conduction_bottom_eV": 1.67, "mean_tensile_surface_stress_averaged_over_directions_N_per_m": 2.4, "outer_atoms_move_out_from_slab_middle_A": [{"Ge": 0.05}, {"O": -0.04, "Co": -0.1}], "moment_within_spheres_of_topmost_atoms_μB": [{"Co": 2.56}, {"Co": 2.02}], "their_moment_within_spheres_in_the_crystal_μB": [{"Co": 2.61}, {"Co": 2.61}]}, "ground_state": {"method": "r²SCAN+U", "program": "dft", "energy_above_hull_meV_per_atom": 0, "magnetic_order": "antiferromagnetic"}, "notes_on_the_results": {"notes": ["A calculation of the band edges in HSE06 failed.", "In the slab's middle, the orbitals that have a U started from the crystal's own filling. Near its faces they went on from a thinner slab's, which had started from that too. The free atoms were slightly shaken. Some or all of the outer Co ions ended in another filling than the crystal's. The outer ions' other fillings weren't searched, and one may lie lower.", "Another cut of this face gives 1.48 J/m², as the mean of its two sides.", "The remaining notes are on the crystal's structure and ground state.", "The crystal's structure is within 0.1 Å of space group Fd-3m.", "The crystal's relaxation began in space group Fd-3m with 14 atoms in the primitive cell, and didn't keep that symmetry."]}, "run_times": {"this_property": ["The learned potential PET-OMat, first guess at the structure, which DFT may not use (28 atoms): 11 s on 4 vCPUs (AMD EPYC).", "The learned potential PET-OMat, screening and relaxations of candidate slabs, 5 runs: from 14 s (at most 96 atoms) to 2.9 min (at most 194 atoms, 2 faces) on 16 vCPUs, summing to 9.4 min.", "r²SCAN+U single point, 18 runs (spin-polarised): from 20 s (28 atoms, 36 k-points) to 11 min (84 atoms, 16 k-points, cell with vacuum) on 16 vCPUs (AMD EPYC), summing to 79 min.", "r²SCAN+U single point, 3 runs (spin-polarised, cell with vacuum): from 17 min (84 atoms, 100 k-points) to 62 min (140 atoms, 50 k-points) on 32 vCPUs, summing to 2.0 h.", "r²SCAN+U relaxation in a fixed cell, 8 runs (spin-polarised): from 57 s (28 atoms, 36 k-points, 5 steps) to 17 min (168 atoms, 4 k-points, cell with vacuum, 6 steps) on 16 vCPUs (AMD EPYC), summing to 70 min.", "r²SCAN+U single point with band energies, 3 runs (spin-polarised, cell with vacuum): from 11 min (168 atoms, 4 k-points, bands at 14 k-points) to 18 min (140 atoms, 15 k-points, bands at 22 k-points) on 16 vCPUs (AMD EPYC), summing to 45 min.", "r²SCAN+U single point with band energies (28 atoms, 24 k-points, bands at 1 k-point, spin-polarised): 41 s on 4 vCPUs (AMD EPYC).", "HSE06 single point (28 atoms, 24 k-points, spin-polarised): 80 s on 16 vCPUs (AMD EPYC).", "HSE06 single point, with its SCF unconverged, 6 runs (spin-polarised, cell with vacuum): from 29 min (84 atoms, 6 k-points) to 50 min (112 atoms, 4 k-points) on 32 vCPUs (AMD EPYC), summing to 3.8 h.", "r²SCAN+U relaxation in a fixed cell, with its SCF unconverged (112 atoms, 4 k-points, spin-polarised, cell with vacuum): 31 min on 16 vCPUs (AMD EPYC).", "r²SCAN+U relaxation in a fixed cell (112 atoms, 4 k-points, spin-polarised, cell with vacuum, 8 steps): 5.8 h on 32 vCPUs (Intel Xeon).", "r²SCAN+U single point, with its SCF unconverged, 2 runs (84 atoms, 16 k-points, spin-polarised, cell with vacuum): 2.0 h each on 16 vCPUs (AMD EPYC).", "r²SCAN+U single point, with its SCF unconverged (84 atoms, 16 k-points, spin-polarised, cell with vacuum): 12 h on 32 vCPUs (AMD EPYC).", "Together these used 883 vCPU-hours.", "These runs were for 5 cuts of its faces together."]}}